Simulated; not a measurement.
{"formula": "LaNi", "space_group": "Pnma", "property": "relaxed structure and formation energy", "method": {"name": "r²SCAN", "program": "dft", "known_error": "On alloys and other crystals with few anions or none in our tests, it missed measured formation enthalpies by 0.05 eV per atom and volumes by 1.5% on average. Its competing phases and elements may have used any of our builds. Put on one zero, their energies agreed within 0.13 meV per atom in nine of ten, but about one magnetic run in fifty ended in another state."}, "notes": ["A learned potential took the relaxation's first steps, and DFT finished it. No distortion of lower symmetry was looked for, except any that an order of spins or orbitals brings, so the crystal may be unstable against one.", "The hull is built from a list of measured and predicted phases of these elements, in the same method. Most of those were relaxed by a learned potential and then loosely by DFT, which in a few left the potential's cell as it was.", "In our tests the cohesive energies of 22 transition metals missed by 0.4 eV per atom on average, and a compound carries its elements' errors in proportion.", "The states at the Fermi level are averaged over about 0.1 eV.", "The formation energy is relative to double hcp La and ferromagnetic fcc Ni."], "values": {"formation_energy_eV_per_atom": -0.255, "energy_above_hull_meV_per_atom": 9, "cohesive_energy_eV_per_atom": 4.55, "band_gap_eV": 0.0, "states_at_fermi_level_per_eV_per_atom": 0.76, "unenhanced_sommerfeld_coefficient_mJ_per_K2_per_mol_of_atoms": 1.79, "density_g_per_cm3": 7.28, "volume_Å3_per_atom": 22.54, "magnetic_order": "none", "dimensions_of_bonding": 3, "is_polar": false, "nearest_neighbours_Å": {"Ni–Ni": 2.61, "La–Ni": 2.89}, "neighbours": {"La": "7 Ni at 2.89 to 3.14 Å and 8 La (4 at 3.67, 2 at 3.69 and 2 at 3.99 Å)", "Ni": "2 Ni at 2.61 Å (119° apart) and 7 La at 2.89 to 3.14 Å"}, "lowest_mixture_of_other_formulas": [{"formula": "La3Ni4", "space_group": "Cmcm", "share_of_atoms": 0.583, "formation_energy_eV_per_atom": -0.265, "structure_is_from": "Alexandria"}, {"formula": "La3Ni2", "space_group": "C2/m", "share_of_atoms": 0.417, "formation_energy_eV_per_atom": -0.227, "structure_is_by_analogy": true}], "energy_above_that_mixture_meV_per_atom": -6}, "measured": ["Measured on LaNi (Cmcm): Sommerfeld coefficient 2.5 mJ/(K²·mol of atoms).", "Measured on LaNi (Cmcm): band gap 0 eV (a metal, no gap).", "Measured on LaNi (Cmcm): formation enthalpy -0.257 eV/atom (298 K, high temperature calorimetry).", "Measured on LaNi (CrB type, Cmcm): formation enthalpy -49.6 kJ/mol."], "structure": {"cell": {"a": 7.409, "b": 4.485, "c": 5.426}, "sites": [["La", "4c", 0.1793, 0.25, 0.1135], ["Ni", "4c", 0.0379, 0.25, 0.6107]], "relaxed_in": "r²SCAN", "before_relaxation": {"source": "a calculated one from the Alexandria database", "space_group": "Pnma", "cell": {"a": 7.337, "b": 4.397, "c": 5.66}, "sites": [["La", "4c", 0.1817, 0.25, 0.1337], ["Ni", "4c", 0.0395, 0.25, 0.6271]]}}, "notes_on_the_results": {"notes": ["The crystal lies 9 meV per atom above another structure of this formula, one from the Materials Project in space group Cmcm. That structure has a formation energy of −0.264 eV per atom and 22.7 Å³ per atom, and is listed with 4 atoms in its primitive cell. On its own mesh of k-points, that structure's gap is zero in r²SCAN. The Materials Project or the COD lists a sample in that space group.", "No lower state came from starting with parallel or opposed spins."]}, "run_times": {"relaxation_and_ground_state": ["The learned potential PET-OMat, first guess at the structure, which DFT may not use (8 atoms): 12 s on 4 vCPUs (AMD EPYC).", "r²SCAN single point, 10 runs (8 atoms): from 8 s (192 k-points, light settings) to 28 s (180 k-points, spin-polarised, light settings) on 4 vCPUs (AMD EPYC), summing to 3.2 min.", "r²SCAN single point, 2 runs (16 atoms, 96 k-points, spin-polarised, light settings): 16 to 20 s each on 16 vCPUs (AMD EPYC).", "r²SCAN relaxation (8 atoms, 224 k-points, 8 steps): 15 s on 16 vCPUs (AMD EPYC).", "r²SCAN single point with band energies (8 atoms, 240 k-points, bands at 238 k-points): 13 s on 16 vCPUs (AMD EPYC).", "Together these used 31 vCPU-minutes."]}}